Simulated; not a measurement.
{"formula": "NaCdGe", "space_group": "Imm2", "property": "optical response and colour of a metal", "method": {"name": "r²SCAN", "program": "dft", "known_error": "In our tests on 21 metals, its reflectance near 633 nm missed the measured one by 4 percentage points in the median, but by 19 to 28 in copper, TiN and AuAl₂, and in an earlier test by 38 in VN."}, "notes": ["The spectrum is that of independent particles, without local fields or spin–orbit coupling. The free electrons' damping isn't calculated, but taken as 0.1 eV. The transitions between bands are smeared by 0.1 eV, and their lifetimes, which would smooth peaks and dips, are left out.", "A reflectance is a flat surface's at normal incidence, and the colour is that of its mirror reflection in daylight. They and ε are means over polarisations. The film is free-standing and has that mean ε, and the sunlight is AM1.5G. The sphere is far smaller than the wavelength, and a value for a range is a mean over photon energy.", "The lowest plasmon is taken as the first energy at which ε₁ rises through zero with an ε₂ under 2, or under 5 if that zero is sharp. The strongest peak of energy loss can lie far higher. Over 8 eV ε₁ often grazes zero, so the plasmon can be many eV wide, and another zero could have counted. Its energy hasn't been tested against measurement."], "caution": "The crystal's structure or ground state is in some doubt; see the notes after the results.", "structure": {"cell": {"a": 4.694, "b": 7.07, "c": 8.103}, "sites": [["Na", "2a", 0, 0, 0], ["Na", "2b", 0, 0.5, 0.0689], ["Cd", "4d", 0, 0.2263, 0.3749], ["Ge", "4d", 0, 0.3123, 0.7048]], "relaxed_in": "r²SCAN", "starting_structure": "a guess, made by putting other elements into another crystal's structure, and relaxing or resizing it with learned potentials"}, "values": {"unscreened_plasma_energy_of_free_electrons_eV": 3.25, "least_unscreened_plasma_energy_over_polarisations_eV": 2.97, "polarisation_of_plasmon_and_onset": "along b", "lowest_plasmon_eV": 11.41, "interband_onset_eV": 0.4, "reflectance_percent": {"450 nm": 55, "550 nm": 50, "633 nm": 44, "650 nm": 43}, "permittivity_at_633_nm": {"ε1": 16, "ε2": 14}, "interband_ε2": {"0.5 eV": 8.9, "0.75 eV": 14, "1 eV": 15, "1.25 eV": 14, "1.5 eV": 13, "2 eV": 16, "3 eV": 23, "5 eV": 4.8}, "colour_CIELAB": {"L*": 76, "a*": -3, "b*": -6, "C*": 7}, "sunlight_absorbed_by_an_opaque_piece_percent": 52, "daylight_through_a_10_nm_film_percent": 20, "width_of_hyperbolic_range_eV": 0.0, "absorption_of_a_small_sphere_in_water_um2_per_um3": {"400 to 700 nm": 9.5, "700 to 1350 nm": 5.0}, "mean_interband_ε2_from_800_to_2500_nm": 14}, "ground_state": {"method": "r²SCAN", "program": "dft", "energy_above_hull_meV_per_atom": 17, "magnetic_order": "none"}, "notes_on_the_results": {"notes": ["The free electrons' plasma energy is 3.25 eV (3.2 along a, 3.6 along b and 3.0 along c). The plasmon is given for light polarised along b, where the crystal conducts best. That polarisation's ε₁ first rises through zero at 0.84 eV, but with an ε₂ of 5.3 that is too damped to count as a plasmon. The lowest zero that is sharp, or has little loss, is the plasmon at 11.41 eV.", "Up to 8 eV, the mean ε₂ of the transitions between bands has local peaks of 15 at 1.0 eV and 26 at 2.5 eV. For light polarised along b, the ε₂ of the transitions between bands first reaches 1 at 0.40 eV. A clear window, in which it stays under 1 just above the plasmon, is looked for only where the plasmon lies under 5 eV.", "At 633 nm, by axis, ε is 12 + 10i along a, 29 + 20i along b and 7.6 + 13i along c. Depending on the polarisation, it reflects 38% along a, 52% along b and 41% along c, a contrast of 14 points.", "Between 0.5 and 5 eV, a small sphere of it in water absorbs with its most prominent peak at 0.77 eV, where its cross-section for each volume is 6.9 μm² per μm³ and ε is −3.2 + 5.4i for the polarisation that absorbs most. By 5 eV that cross-section has risen further, to 102. The sphere's plasmon needs ε₁ near −3.5 and a small ε₂.", "From 2.35 eV to 3.03 eV, ε₁ is negative for one polarisation and positive for another, and that is the widest of several such stretches. But to count as hyperbolic it has to be larger in size than ε₂ in both, and no such range is 0.05 eV wide. Within that stretch it comes nearest at 2.92 eV, where ε is −1.9 + 24i along a, −4.4 + 17i along b and 6.7 + 27i along c.", "The remaining notes are on the crystal's structure and ground state.", "Learned potentials relaxed some other structures of this formula and put them higher, and DFT didn't calculate them, so one may still be lower."]}, "run_times": {"this_property": ["r²SCAN single point with independent-particle optics (6 atoms, 500 k-points, 250-point k-mesh for the optics, 83 bands, k·p interpolation between the k-points): 32 s on 4 vCPUs (AMD EPYC)."]}}